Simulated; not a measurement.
{"formula": "NiIrSi2", "space_group": "Pmc2_1", "property": "Mössbauer parameters", "of": {"nucleus": "193Ir"}, "method": {"name": "r²SCAN", "program": "dft", "known_error": "These runs use's own PAW data, which differ from the ground state's."}, "notes": ["Spin–orbit coupling is left out, which can move the gradients at and beside Ir. In our tests it moved some heavy elements' by next to nothing, and Bi's in Bi₂Se₃ by over half."], "structure": {"cell": {"a": 3.312, "b": 5.906, "c": 5.368}, "sites": [["Ni", "2a", 0, 0.0481, 0], ["Ir", "2b", 0.5, 0.4373, 0.0059], ["Si", "2a", 0, 0.3131, 0.3227], ["Si", "2b", 0.5, 0.1684, 0.6786]], "relaxed_in": "r²SCAN", "starting_structure": "a calculated one from the Open Quantum Materials Database"}, "values": {"sites": {"Ir": {"isomer_shift_mm_per_s": -0.13, "quadrupole_splitting_mm_per_s": 2.86, "Vzz_1e21_V_per_m2": 18.4, "asymmetry": 0.25, "Vzz_axis": "along a"}}}, "ground_state": {"method": "r²SCAN", "program": "dft", "energy_above_hull_meV_per_atom": 29, "magnetic_order": "none"}, "notes_on_the_results": {"notes": ["The parameters are for atoms at rest. Velocities are for the γ ray of 73 keV. The splitting has the sign of eQVzz, for the ground level's tabulated quadrupole moment Q of +751 mb (Stone, IAEA, INDC(NDS)-0833, 2021).", "By Löwdin's projections in the DFT code, Ir's d orbitals hold 8.12 electrons, and dxy + dx²−y² − (dxz + dyz)/2 − dz² is −0.13, with z along the axis of Vzz. These counts move charge from anions to cations, so they compare only between sites with like neighbours, and to about 0.03 electron. A positive imbalance makes Vzz more positive, but uneven p orbitals, which aren't counted, often outweigh it.", "The isomer shift is against Ir metal, from the density at the nucleus by a straight line that is fitted to the measured shifts of 7 sites. So few sites make the known error itself unsure, and five of them are complex ions, which we calculated in salts of our own choice.", "The remaining notes are on the crystal's structure and ground state.", "Another structure of this formula, one from our own calculations in space group Pmn2_1, lies 29 meV per atom below the crystal."]}, "run_times": {"this_property": ["r²SCAN single point with electric field gradients (8 atoms, 3,740 k-points): 2.8 min on 4 vCPUs (Intel Xeon).", "r²SCAN single point with electric field gradients on a coarser k-mesh as a check (8 atoms, 1,728 k-points): 46 s on 4 vCPUs (Intel Xeon).", "r²SCAN single point (8 atoms, 840 k-points): 40 s on 4 vCPUs (AMD EPYC).", "Together these used 17 vCPU-minutes."]}}